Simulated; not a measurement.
{"formula": "Ca4SiN4", "space_group": "P2_1/c", "property": "point defect", "of": {"defect": "Sm on Ca's site", "site": ["Ca", "4e", 0.0459, 0.0805, 0.3787]}, "method": {"name": "r²SCAN supercell at one k-point, searched from several starting structures in PBEsol, corrected for its size, and set against HSE06's band edges, with the 4f electrons of Sm held in the core, as many as Sm³⁺ has", "program": "VASP 6.6.1, with our DFT code for the band edges and the permittivity, and pydefect 0.10.1 for the correction", "known_error": "This sort of defect wasn't checked systematically, but donors' levels deeper than 0.1 eV were 0.4 eV from measured ones on average, and anion vacancies' 0.6 eV; any level at which the 4f shell of Sm gains or loses an electron is missing, and so is any charge that needs one; formation energies were 0.5 eV off for Schottky and Frenkel pairs, nearly all in halides, and a like calculation of neutral oxygen vacancies was 0.8 eV off."}, "notes": ["The remaining notes are on the crystal's structure and ground state.", "The gap in r²SCAN is typically 20 to 30% too narrow, by our tests."], "caution": "Some of these results are doubtful; see the notes after them.", "values": {"host_band_gap_eV": 2.46, "stable_charges": [1, 0], "transition_levels": [{"charges": "+1/0", "above_valence_band_eV": 2.43, "below_conduction_band_eV": 0.03, "kind": "shallow donor"}], "formation_energy_with_fermi_level_at_valence_band_top_eV": {"+1": -1.54, "0": 0.89}, "formation_energy_with_fermi_level_in_mid_gap_eV": -0.31, "growth_for_these_energies": {"favours_the_defect": "most", "chemical_potentials_from_elements_at_0_K_eV": {"Sm": -1.31, "Ca": -0.25}, "in_equilibrium_with": ["solid Ca₅Si₂N₆ from the Materials Project", "solid Ca₂N from the Materials Project", "solid SmN from the Materials Project"]}}, "structure": {"cell": {"a": 9.138, "b": 5.958, "c": 10.952, "beta": 116.29}, "sites": [["Ca", "4e", 0.0459, 0.0805, 0.3787], ["Ca", "4e", 0.149, 0.0776, 0.154], ["Ca", "4e", 0.3548, 0.6514, 0.2317], ["Ca", "4e", 0.4194, 0.244, 0.4563], ["Si", "4e", 0.233, 0.6464, 0.4516], ["N", "4e", 0.0941, 0.7458, 0.5114], ["N", "4e", 0.1626, 0.0684, 0.8256], ["N", "4e", 0.3001, 0.621, 0.8885], ["N", "4e", 0.3984, 0.5306, 0.6047]], "relaxed_in": "r²SCAN", "starting_structure": "a measured one from the Crystallography Open Database"}, "ground_state": {"method": "r²SCAN", "program": "our DFT code", "energy_above_hull_meV_per_atom": 0, "magnetic_order": "none"}, "notes_on_the_results": {"notes": ["Charges from +1 to −1 were calculated, in a supercell of 72 atoms whose images lie 10.9 Å apart. There, at one mean-value k-point, away from Γ, VASP relaxed twelve defect structures with PBEsol, and then, with r²SCAN, the best at each charge that the defect held. A relaxation stops, often at its first step in the second functional, once it is predicted to gain under 4 meV more in the first or 8 meV in the second, and that gain is counted. One that runs out of steps may have up to 50 meV left. The size correction (after Kumagai and Oba) uses a static permittivity of 13.2 to 17.7 by axis. Of three sites it is on the one that is lowest at a charge of +1, by 0.29 and 0.32 eV in PBEsol. Its other charges were started only there, and on another site its levels may differ. Of the four sites that Ca has, only three were calculated.", "Aligned by the mean electrostatic potential, HSE06's valence-band top lies 0.52 eV below r²SCAN's, and its conduction-band bottom 0.11 eV above r²SCAN's, whose gap is 1.84 eV with the supercell's settings. Unless it is said below, a deep level stays put while those edges move, so its depth changes by that edge's shift.", "The level (+1/0) is shallow: no deeper state of its electron was found by a search that began in PBEsol, and a hydrogen-like model with a calculated band mass of 0.53 free-electron masses binds it by roughly 0.033 eV.", "At a charge of +1, it has 5 N at 2.31 to 2.56 Å, where Ca had 5 N at 2.35 to 2.57 Å.", "The 4f electrons of Sm are held in the core, so any band edge, level or trapping that they would bring is left out. At a charge of −1 the extra electrons spread widely from each of the search's usual starting structures that settled in PBEsol, whose conduction band lies too low. So four distorted starting structures were relaxed again at a k-point where that band lies 0.34 eV higher. None gave a settled structure with those electrons localised in the gap. A DX centre isn't ruled out.", "N₂ is taken as no richer than at 1000 K and 1 bar, and all else is at 0 K. With the Fermi level less than 1.54 eV above the valence-band top its energy is below zero, so it would form until it had pushed the Fermi level back.", "Only the nearest neighbours are listed, so longer bonds may be left out. HSE06 often makes so wide a gap too narrow, by a few tenths of an eV or, in the widest, by over 2 eV, so levels may lie further from one edge or both than is given, and one just inside the true gap may be missed. The edges' error also passes into the formation energies of charged states, and of those with a shallow or localised carrier.", "The remaining notes are on the crystal's structure and ground state.", "Learned potentials relaxed some other structures of this formula and put them higher, and DFT didn't calculate them, so one may still be lower."]}, "run_times": {"this_property": ["Our DFT code, r²SCAN single point (36 atoms, 24 k-points): 13 s on 4 vCPUs (Intel Xeon 6975P-C).", "Our DFT code, HSE06 single point (36 atoms, 24 k-points): 2.1 min on 32 vCPUs (AMD EPYC).", "Our DFT code, r²SCAN single point with band energies (36 atoms, 50 k-points, bands at 4 k-points): 9 s on 16 vCPUs (AMD EPYC).", "Our DFT code, r²SCAN DFPT Γ-point phonons, permittivity and Born charges with their ground state (36 atoms, 36 k-points, further k-points of its own for the field's response): 1.9 min on 16 vCPUs (AMD EPYC).", "pydefect, finite-size charge corrections, 11 runs: 2 s each on 4 vCPUs (Intel Xeon), summing to 22 s.", "Its runs, timed or not, include those on the perfect crystal, and any on an element, but not those behind its hull of competing phases."]}}